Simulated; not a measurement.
{"formula": "LiCo5F12", "space_group": "Cmmm", "property": "band gap", "method": {"name": "HSE06, without phonons or spin–orbit coupling", "program": "dft", "known_error": "In our tests on 44 magnetic insulators of 3d metals, HSE06 missed the measured gap, mostly an edge of absorption, by 0.7 eV on average, and was usually too wide."}, "notes": ["Whether the gap is direct is left open, since the calculated cell is nearly 3 copies of a smaller one, whose bands it folds together.", "HSE06 can hold up moments and open a false gap in a compound that is really a metal, as many with one d electron or a mixed valence are.", "The remaining notes are on the crystal's structure and ground state.", "r²SCAN+U can choose the wrong magnetic order, or give one to a crystal that really has none."], "caution": "The crystal's structure or ground state is in some doubt; see the notes after the results.", "structure": {"cell": {"a": 6.512, "b": 6.609, "c": 9.425}, "sites": [["Li", "2a", 0, 0, 0], ["Co", "2c", 0.5, 0, 0.5], ["Co", "4k", 0, 0, 0.3276], ["Co", "4l", 0, 0.5, 0.1613], ["F", "4h", 0.1944, 0, 0.5], ["F", "4i", 0, 0.3084, 0], ["F", "8n", 0, 0.3063, 0.3291], ["F", "8o", 0.2043, 0, 0.166]], "relaxed_in": "r²SCAN+U (U = 2.3 eV on Co)", "starting_structure": "a guess, made by putting other elements into another crystal's structure, and relaxing or resizing it with learned potentials"}, "values": {"band_gap_eV": 0.45, "gap_type": null, "least_direct_gap_eV": null, "sizes_of_the_largest_moments_within_atomic_spheres_μB": {"Co": 2.94, "F": 0.13}}, "ground_state": {"method": "r²SCAN+U", "program": "dft", "energy_above_hull_meV_per_atom": 12, "band_gap_eV": 0.0, "magnetic_order": "ferrimagnetic"}, "notes_on_the_results": {"notes": ["The remaining notes are on the crystal's structure and ground state.", "The ground state's Fermi level lies about 0.2 eV below a gap of about 2.1 eV, with 1 hole between them for every 18 atoms.", "The crystal comes out as a metal with its U, which suits insulators: a U favours moments, and an order of charges or orbitals that would open a gap can be missed."]}, "run_times": {"this_property": ["HSE06 single point with band energies, 3 runs (18 atoms, 64 k-points, spin-polarised): from 66 s to 1.9 min (both of those: bands at 2 k-points) on 16 vCPUs (Intel Xeon), summing to 4.8 min.", "PBEsol+U single point, 2 runs (18 atoms, 16 k-points, spin-polarised): 12 to 15 s each on 4 vCPUs (Intel Xeon).", "PBEsol+U search for the lowest filling of the orbitals (18 atoms, 16 k-points, spin-polarised, light settings): 1.7 min on 4 vCPUs (Intel Xeon).", "Together these used 85 vCPU-minutes."]}}